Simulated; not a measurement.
{"series": "Capture at the levels of Hg_Ti in tetragonal SrTiO₃", "what_changes": "the charge", "about": "These values are gathered from the members' own records, and the series may have further members that aren't given here. A pair of members is compared in the methods that have both. The methods disagree on it if two put it in opposite orders, each by more than any stated margin, and it's otherwise too close to tell if one is within that margin. Signs are counted likewise. A percentage is null where the mean size is within the margin. Agreement between methods doesn't show that they're right.", "quantities": [{"quantity": "the level above the valence band, in eV", "methods_and_checks": ["DFT, in supercells of 120 to 224 sites, with the screened hybrid HSE06, r²SCAN with 1/ε∞ of exact exchange (DD-r²SCAN), the middle-range hybrid HISS and plain r²SCAN. Each has its own band edges and its own curves, along the line between the two charges' minima. A small v is a vacancy. HSE06's levels passed their lab check, missing 55 measured ones, mostly in Si, Ge and GaN, by 0.13 eV on average (10% of the gap), while HISS's and r²SCAN's failed it. HSE06's differences within a host missed by 0.14 eV, nearly their own mean size, its only three in oxides were about 0.4 eV too shallow, and no gate oxide or silicon nitride was checked."], "members": [{"member": "(+2/+1)", "note": "+1 is never the stable charge. Its own record has further notes.", "HSE06": 1.12, "DD-r²SCAN": 1.28, "HISS": 1.49, "r²SCAN": 0.63}, {"member": "(-1/-2)", "note": "-1 is never the stable charge. Its own record has further notes.", "HSE06": 0.98, "DD-r²SCAN": 1.22, "HISS": 1.32}], "agreement": {"margin": 0.03, "all methods": {"on_each_member's_sign": {"disagree": 0}, "on_each_pair's_order": {"disagree": 0}}, "DD-r²SCAN against HSE06": {"on_each_member's_sign": {"disagree": 0}, "on_each_pair's_order": {"disagree": 0}, "mean_difference": 0.2, "mean_absolute_difference_as_percent_of_the_mean_size": 19.0, "mean_absolute_difference_in_changes_between_members_as_percent_of_their_mean_size": 57.1}, "HISS against HSE06": {"on_each_member's_sign": {"disagree": 0}, "on_each_pair's_order": {"disagree": 0}, "mean_difference": 0.355, "mean_absolute_difference_as_percent_of_the_mean_size": 33.8, "mean_absolute_difference_in_changes_between_members_as_percent_of_their_mean_size": 21.4}}}, {"quantity": "the mean of the two charges' relaxation energies, in eV", "methods_and_checks": ["DFT, in supercells of 120 to 224 sites, with the screened hybrid HSE06, r²SCAN with 1/ε∞ of exact exchange (DD-r²SCAN), the middle-range hybrid HISS and plain r²SCAN. Each has its own band edges and its own curves, along the line between the two charges' minima. A small v is a vacancy. These missed their lab check: 20 in HSE06, mostly in GaN, were too large by 0.17 eV on average (53% of their mean), as an offset and not a factor, though changes within a host were good to 28%."], "members": [{"member": "(+2/+1)", "note": "+1 is never the stable charge. Its own record has further notes.", "HSE06": 1.18, "DD-r²SCAN": 1.17, "HISS": 1.34, "r²SCAN": 0.94}, {"member": "(-1/-2)", "note": "-1 is never the stable charge. Its own record has further notes.", "HSE06": 1.02, "DD-r²SCAN": 1.03, "HISS": 1.18}], "agreement": {"margin": 0.03, "all methods": {"on_each_member's_sign": {"disagree": 0}, "on_each_pair's_order": {"disagree": 0}}, "DD-r²SCAN against HSE06": {"on_each_member's_sign": {"disagree": 0}, "on_each_pair's_order": {"disagree": 0}, "mean_difference": 0.0, "mean_absolute_difference_as_percent_of_the_mean_size": 0.9, "mean_absolute_difference_in_changes_between_members_as_percent_of_their_mean_size": 12.5}, "HISS against HSE06": {"on_each_member's_sign": {"disagree": 0}, "on_each_pair's_order": {"disagree": 0}, "mean_difference": 0.16, "mean_absolute_difference_as_percent_of_the_mean_size": 14.5, "mean_absolute_difference_in_changes_between_members_as_percent_of_their_mean_size": 0.0}}}, {"quantity": "the classical barrier to capturing an electron, in eV, where the level is in the gap and the curves give one under 2.5", "methods_and_checks": ["DFT, in supercells of 120 to 224 sites, with the screened hybrid HSE06, r²SCAN with 1/ε∞ of exact exchange (DD-r²SCAN), the middle-range hybrid HISS and plain r²SCAN. Each has its own band edges and its own curves, along the line between the two charges' minima. A small v is a vacancy. These missed their lab check: half of 16 in HSE06 were 0.12 to 2.3 eV where the measured activation energy is under 0.09, so a high one doesn't show that the real capture is slow."], "members": [{"member": "(+2/+1)", "note": "+1 is never the stable charge. Its own record has further notes. DD-r²SCAN's rests on an extended curve.", "r²SCAN": 0.08}, {"member": "(-1/-2)", "note": "-1 is never the stable charge. Its own record has further notes."}]}, {"quantity": "the classical barrier to capturing a hole, in eV, where the level is in the gap and the curves give one under 2.5", "methods_and_checks": ["DFT, in supercells of 120 to 224 sites, with the screened hybrid HSE06, r²SCAN with 1/ε∞ of exact exchange (DD-r²SCAN), the middle-range hybrid HISS and plain r²SCAN. Each has its own band edges and its own curves, along the line between the two charges' minima. A small v is a vacancy. These missed their lab check: half of 16 in HSE06 were 0.12 to 2.3 eV where the measured activation energy is under 0.09, so a high one doesn't show that the real capture is slow."], "members": [{"member": "(+2/+1)", "note": "+1 is never the stable charge. Its own record has further notes.", "HSE06": 0.0, "DD-r²SCAN": 0.01, "HISS": 0.01, "r²SCAN": 0.02}, {"member": "(-1/-2)", "note": "-1 is never the stable charge. Its own record has further notes. HSE06's, DD-r²SCAN's and HISS's rest on an extended curve.", "HSE06": 0.0, "DD-r²SCAN": 0.01, "HISS": 0.01}], "agreement": {"margin": 0.03, "all methods": {"on_each_member's_sign": {"agree": 0, "disagree": 0}, "on_each_pair's_order": {"agree": 0, "disagree": 0}}, "DD-r²SCAN against HSE06": {"on_each_member's_sign": {"agree": 0, "disagree": 0}, "on_each_pair's_order": {"agree": 0, "disagree": 0}, "mean_difference": 0.01, "mean_absolute_difference_as_percent_of_the_mean_size": null, "mean_absolute_difference_in_changes_between_members_as_percent_of_their_mean_size": null}, "HISS against HSE06": {"on_each_member's_sign": {"agree": 0, "disagree": 0}, "on_each_pair's_order": {"agree": 0, "disagree": 0}, "mean_difference": 0.01, "mean_absolute_difference_as_percent_of_the_mean_size": null, "mean_absolute_difference_in_changes_between_members_as_percent_of_their_mean_size": null}}}]}